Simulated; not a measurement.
{"material": "amorphous Ti₀.₉Sc₀.₁O₁.₉₅ on monolayer WSe₂", "family": "amorphous insulators on monolayer channels", "design": {"channel": "WSe2", "host": "Ti", "guest": "Sc", "share": 0.1, "nitrogen": 0}, "what": "one periodic stack of amorphous Ti₀.₉Sc₀.₁O₁.₉₅ and monolayer WSe₂, with two interfaces", "formula": "Sc4Ti38W12H8O86Se24", "method": "A stack is periodic, with one perfect trigonal prismatic sheet of 12 formula units between the two faces of a film of the insulator. The film was melted and quenched alone by the learned potential PET-MAD, with every mass set to 25 u, and four hydrogens on each face, which extra anions balance (two H₂O in an oxide). Restraints kept it within 21 Å, the anions apart, and each hydrogen on an anion near its face. That potential, with D3's dispersion, laid the sheet on the film and set the stack's height. Then r²SCAN+rVV10 relaxed its atoms for up to about eight steps at Γ, and r²SCAN at one other k-point lined up the sheet and the film's middle by the potentials at their atoms. The insulator's edges are medians over 6 cells of the glass alone, which PET-MAD quenched and r²SCAN relaxed. They are from PBE0 with 1/ε∞ of exact exchange, in one snapshot of PET-MAD's zero-point and 300 K vibrations. The sheet is cut from the 2H crystal, as r²SCAN+rVV10 relaxes that. Its edges are the free sheet's in HSE06, each moved as spin–orbit coupling moves r²SCAN's. The code is our DFT code, but for the crystal, the spin–orbit shifts and the glass's ε∞, which are VASP's.", "check_against_measurements": {"summary": "This method failed its check, against 20 barriers for holes by photoemission on MoS₂ and WS₂ of one or more layers. A change of insulator was 1.31 eV off (root mean square), where 0.5 was allowed and predicting no change gives 1.28. The values were 1.0 eV off, and the worst, one each of TiO₂ and ZnO, 2.5 eV. Three changes of channel on silica were 0.95 eV off, against 0.57. Six conduction edges by internal photoemission were from 0.4 eV too low to 1.4 eV too high. These figures are from before hydrogen was tethered to the anions in the melt. The channel's gap, which the barrier for electrons subtracts, is unchecked, as are the density, the permittivity and the bonds.", "properties": {}}, "caveats": ["The barriers rest on the dipoles of the film's faces, which the potential and the assumed amount of hydrogen set, and the standard errors leave that out. The potential feels no long-range field, and nothing keeps a film unpolarised. So a stack's barriers are for the film's middle, between faces whose own can differ by 2 eV. An insulator that is grown on a sheet may meet it quite differently, and its screening of the sheet's gap isn't included.", "A stack has a gap if r²SCAN gives it over 0.3 eV at its one k-point. The others are averaged in, and the mean is unsound if they are the majority.", "By our own rule, a cell is partly crystallised if its cations' strongest Bragg peak is over half a perfect crystal's. Glassy ones have 0.15 to 0.4 of it, and some lie between.", "The hybrid's gaps of these glasses can miss those of real films by about 2 eV either way. Silica's is 9.9 eV against a measured 8.9 (Afanas'ev and Stesmans, 2000).", "The quick quench leaves defects in some films, such as molecules of water, or silicon with under four anions."], "this_stack": {"electron_barrier_ev": -0.354, "hole_barrier_ev": 3.357, "r2scan_gap_at_one_k_point_ev": 1.141}, "mean_of_all_stacks": {"electron_barrier_ev": -0.298, "hole_barrier_ev": 3.301, "percent_with_a_gap": 100.0}, "partly_crystallised": false, "strongest_bragg_peak_of_the_cations": 0.282, "closest_pair_across_without_hydrogen": {"atoms": "Se–O", "angstrom": 2.82}, "hydrogens_on_no_anion": 0, "quench_ps": 14.7, "structure_from_learned_potential": {"lattice_angstrom": [[11.424, 0.0, 0.0], [-5.712, 9.894, 0.0], [0.0, 0.0, 22.97]], "sites_fractional": [["W", 0.1539, 0.6701, 0.0627], ["Se", 0.8201, 0.3363, 0.9905], ["Se", 0.8202, 0.3368, 0.1348], ["W", 0.3187, 0.0021, 0.0635], ["Se", 0.9867, 0.6701, 0.9904], ["Se", 0.9864, 0.6706, 0.1342], ["W", 0.1511, 0.1683, 0.064], ["Se", 0.8195, 0.8366, 0.99], ["Se", 0.8194, 0.8362, 0.1355], ["W", 0.3206, 0.5035, 0.0628], ["Se", 0.9864, 0.1689, 0.9906], ["Se", 0.9845, 0.1689, 0.1358], ["W", 0.486, 0.8359, 0.0628], ["Se", 0.1534, 0.5029, 0.9904], ["Se", 0.1546, 0.503, 0.134], ["W", 0.4853, 0.3372, 0.0638], ["Se", 0.1535, 0.0037, 0.9909], ["Se", 0.1522, 0.0019, 0.1362], ["W", 0.6527, 0.6707, 0.0627], ["Se", 0.317, 0.3346, 0.9921], ["Se", 0.3185, 0.3367, 0.1363], ["W", 0.8193, 0.0025, 0.063], ["Se", 0.4863, 0.6698, 0.9898], ["Se", 0.4865, 0.6701, 0.1354], ["W", 0.6539, 0.1694, 0.0632], ["Se", 0.3198, 0.8371, 0.9906], ["Se", 0.3193, 0.8356, 0.1357], ["W", 0.8196, 0.5033, 0.0626], ["Se", 0.4868, 0.1705, 0.9921], ["Se", 0.4864, 0.1701, 0.1349], ["W", 0.9859, 0.8373, 0.0627], ["Se", 0.6521, 0.5027, 0.9908], ["Se", 0.6531, 0.5042, 0.135], ["W", 0.9866, 0.3356, 0.0629], ["Se", 0.653, 0.0031, 0.9905], ["Se", 0.6521, 0.002, 0.1352], ["O", 0.0113, 0.3785, 0.4643], ["O", 0.0338, 0.7283, 0.6084], ["O", 0.4543, 0.7327, 0.6174], ["O", 0.8974, 0.4705, 0.5473], ["O", 0.2435, 0.6006, 0.3231], ["O", 0.6143, 0.2055, 0.5972], ["O", 0.6242, 0.0045, 0.4692], ["Sc", 0.4299, 0.5254, 0.6289], ["Ti", 0.239, 0.4837, 0.7544], ["O", 0.8555, 0.1244, 0.8167], ["Ti", 0.5066, 0.4891, 0.3702], ["O", 0.5218, 0.859, 0.3093], ["O", 0.756, 0.5861, 0.6057], ["O", 0.7204, 0.897, 0.623], ["Ti", 0.9078, 0.9675, 0.5855], ["O", 0.9814, 0.104, 0.7082], ["Ti", 0.7068, 0.0669, 0.7684], ["Ti", 0.0283, 0.9517, 0.72], ["O", 0.2877, 0.4542, 0.448], ["O", 0.432, 0.3166, 0.8797], ["O", 0.0753, 0.3185, 0.273], ["Ti", 0.2361, 0.2515, 0.5583], ["O", 0.7813, 0.8585, 0.402], ["O", 0.9631, 0.046, 0.316], ["Ti", 0.9137, 0.4393, 0.4175], ["O", 0.0243, 0.9306, 0.5429], ["O", 0.3005, 0.9014, 0.6222], ["O", 0.4853, 0.3073, 0.387], ["O", 0.2763, 0.2895, 0.6392], ["Ti", 0.4003, 0.7225, 0.3582], ["Ti", 0.0222, 0.1613, 0.793], ["Ti", 0.3717, 0.2419, 0.7017], ["O", 0.1569, 0.2523, 0.8483], ["Ti", 0.2156, 0.2877, 0.3047], ["Ti", 0.9096, 0.1735, 0.3152], ["Ti", 0.6732, 0.1571, 0.5263], ["O", 0.6498, 0.6347, 0.831], ["O", 0.7486, 0.2936, 0.4576], ["O", 0.0215, 0.9993, 0.7947], ["Ti", 0.1158, 0.2931, 0.4515], ["O", 0.3446, 0.0217, 0.8757], ["Ti", 0.1049, 0.2622, 0.6719], ["Ti", 0.1776, 0.0084, 0.4877], ["O", 0.6891, 0.8992, 0.7487], ["O", 0.939, 0.8775, 0.6458], ["O", 0.0029, 0.5651, 0.7153], ["Ti", 0.0114, 0.6511, 0.5299], ["Ti", 0.6015, 0.5673, 0.7573], ["O", 0.3501, 0.8112, 0.4113], ["Ti", 0.5978, 0.8296, 0.6818], ["O", 0.0033, 0.3444, 0.6349], ["O", 0.5473, 0.9649, 0.6885], ["O", 0.5457, 0.6444, 0.6997], ["O", 0.1431, 0.2653, 0.3749], ["O", 0.8004, 0.4302, 0.6636], ["O", 0.1872, 0.0365, 0.6786], ["Ti", 0.4391, 0.5656, 0.4843], ["Ti", 0.6219, 0.0407, 0.3113], ["O", 0.0486, 0.347, 0.7461], ["O", 0.7805, 0.2177, 0.7213], ["O", 0.5125, 0.1592, 0.4845], ["O", 0.4348, 0.7265, 0.5063], ["O", 0.2663, 0.4911, 0.6768], ["O", 0.7623, 0.6095, 0.7257], ["O", 0.4899, 0.3833, 0.7537], ["Ti", 0.0686, 0.4823, 0.3027], ["O", 0.3766, 0.4392, 0.314], ["Sc", 0.3695, 0.1088, 0.3389], ["O", 0.2187, 0.2769, 0.7403], ["O", 0.9538, 0.1146, 0.4461], ["O", 0.1288, 0.3234, 0.5367], ["Ti", 0.8942, 0.6318, 0.6741], ["O", 0.9184, 0.7655, 0.3262], ["Ti", 0.8214, 0.581, 0.3319], ["O", 0.0536, 0.9095, 0.4248], ["Ti", 0.783, 0.997, 0.4421], ["O", 0.2642, 0.1639, 0.2911], ["O", 0.0192, 0.7836, 0.727], ["O", 0.5329, 0.9666, 0.5671], ["O", 0.6333, 0.4047, 0.5291], ["Ti", 0.7069, 0.5949, 0.5281], ["O", 0.7572, 0.0746, 0.3676], ["O", 0.2618, 0.0867, 0.564], ["Ti", 0.9397, 0.9096, 0.367], ["O", 0.2254, 0.8982, 0.3273], ["O", 0.5161, 0.386, 0.6458], ["O", 0.838, 0.2077, 0.5461], ["Ti", 0.4815, 0.0361, 0.6382], ["O", 0.7738, 0.1275, 0.2632], ["Ti", 0.1439, 0.9255, 0.6103], ["O", 0.7739, 0.9208, 0.52], ["Ti", 0.3274, 0.3134, 0.8181], ["O", 0.9374, 0.3407, 0.3542], ["O", 0.5948, 0.663, 0.5498], ["O", 0.3739, 0.4946, 0.8037], ["O", 0.1465, 0.5829, 0.5553], ["Sc", 0.1553, 0.7959, 0.4069], ["Ti", 0.5953, 0.8374, 0.5528], ["Ti", 0.4615, 0.0004, 0.4404], ["O", 0.4848, 0.6471, 0.3955], ["O", 0.0438, 0.1359, 0.6019], ["O", 0.8726, 0.6827, 0.5013], ["Ti", 0.9192, 0.374, 0.6977], ["O", 0.6521, 0.5698, 0.328], ["O", 0.5309, 0.0798, 0.3742], ["O", 0.2753, 0.8785, 0.7682], ["O", 0.2184, 0.6207, 0.7785], ["Ti", 0.3909, 0.0372, 0.7995], ["O", 0.9884, 0.5733, 0.3454], ["O", 0.566, 0.0659, 0.8037], ["O", 0.2047, 0.1824, 0.4787], ["O", 0.5087, 0.1094, 0.2745], ["O", 0.5736, 0.5207, 0.4544], ["Ti", 0.0062, 0.3931, 0.5511], ["Ti", 0.6081, 0.3382, 0.45], ["Sc", 0.31, 0.7602, 0.5652], ["O", 0.7649, 0.4747, 0.4014], ["O", 0.3811, 0.431, 0.5474], ["O", 0.0238, 0.5244, 0.2348], ["O", 0.3011, 0.0123, 0.4262], ["Ti", 0.6577, 0.3883, 0.6125], ["O", 0.0354, 0.6141, 0.4494], ["O", 0.3286, 0.1563, 0.7817], ["O", 0.1902, 0.8339, 0.5104], ["O", 0.0386, 0.6862, 0.8394], ["Ti", 0.1229, 0.7104, 0.7702], ["O", 0.452, 0.1405, 0.6907], ["O", 0.79, 0.4897, 0.2616], ["H", 0.9314, 0.5116, 0.2354], ["H", 0.1801, 0.8649, 0.2907], ["H", 0.7107, 0.4731, 0.2401], ["H", 0.5116, 0.1302, 0.2335], ["H", 0.5034, 0.394, 0.8991], ["H", 0.5821, 0.6436, 0.8524], ["H", 0.367, 0.1088, 0.8919], ["H", 0.98, 0.7241, 0.8428]]}, "structure_after_r2scan": {"lattice_angstrom": [[11.424, 0.0, 0.0], [-5.712, 9.894, 0.0], [0.0, 0.0, 22.97]], "sites_fractional": [["W", 0.1449, 0.6644, 0.0619], ["Se", 0.8116, 0.3313, 0.9893], ["Se", 0.8117, 0.3307, 0.1351], ["W", 0.3095, 0.996, 0.0624], ["Se", 0.9773, 0.6643, 0.9895], ["Se", 0.9785, 0.666, 0.1342], ["W", 0.1436, 0.1642, 0.063], ["Se", 0.811, 0.8319, 0.9891], ["Se", 0.8113, 0.8317, 0.1353], ["W", 0.3119, 0.4977, 0.0617], ["Se", 0.9777, 0.164, 0.9896], ["Se", 0.9766, 0.1643, 0.1354], ["W", 0.477, 0.8312, 0.0619], ["Se", 0.1447, 0.4976, 0.9888], ["Se", 0.1471, 0.4978, 0.1336], ["W", 0.4763, 0.3321, 0.0629], ["Se", 0.1441, 0.9985, 0.9896], ["Se", 0.1436, 0.9969, 0.1354], ["W", 0.6451, 0.666, 0.0623], ["Se", 0.3091, 0.3296, 0.9903], ["Se", 0.3098, 0.3318, 0.1359], ["W", 0.8105, 0.9976, 0.0623], ["Se", 0.4784, 0.665, 0.989], ["Se", 0.4777, 0.6649, 0.1347], ["W", 0.6458, 0.1645, 0.0623], ["Se", 0.3104, 0.8308, 0.9891], ["Se", 0.3104, 0.8301, 0.1353], ["W", 0.8113, 0.4974, 0.0624], ["Se", 0.4781, 0.1658, 0.9912], ["Se", 0.4774, 0.1642, 0.1341], ["W", 0.9772, 0.8317, 0.062], ["Se", 0.6442, 0.4979, 0.9903], ["Se", 0.6445, 0.4989, 0.1349], ["W", 0.9781, 0.3312, 0.0621], ["Se", 0.6443, 0.998, 0.9892], ["Se", 0.6431, 0.9967, 0.1349], ["O", 0.0148, 0.3792, 0.4645], ["O", 0.0328, 0.7269, 0.6088], ["O", 0.4576, 0.7294, 0.6174], ["O", 0.9001, 0.4734, 0.5429], ["O", 0.2493, 0.5987, 0.3209], ["O", 0.6085, 0.2041, 0.5968], ["O", 0.6213, 0.0055, 0.4686], ["Sc", 0.423, 0.5201, 0.6337], ["Ti", 0.2332, 0.4813, 0.7581], ["O", 0.8531, 0.1236, 0.8155], ["Ti", 0.5174, 0.4954, 0.3696], ["O", 0.5244, 0.8571, 0.3096], ["O", 0.7512, 0.5867, 0.6045], ["O", 0.7213, 0.8914, 0.6236], ["Ti", 0.9108, 0.9683, 0.5858], ["O", 0.9794, 0.1009, 0.7097], ["Ti", 0.7045, 0.0653, 0.7675], ["Ti", 0.0274, 0.9509, 0.7209], ["O", 0.2844, 0.4621, 0.4517], ["O", 0.4436, 0.3316, 0.8784], ["O", 0.0787, 0.3173, 0.2763], ["Ti", 0.2421, 0.2574, 0.5584], ["O", 0.7793, 0.8606, 0.4061], ["O", 0.9637, 0.0457, 0.3198], ["Ti", 0.9196, 0.4429, 0.4185], ["O", 0.029, 0.9321, 0.5447], ["O", 0.3037, 0.9019, 0.6245], ["O", 0.4948, 0.3106, 0.3831], ["O", 0.2754, 0.2924, 0.6406], ["Ti", 0.4006, 0.7215, 0.3576], ["Ti", 0.0212, 0.1592, 0.7946], ["Ti", 0.3692, 0.2386, 0.7033], ["O", 0.156, 0.2513, 0.8495], ["Ti", 0.2269, 0.2963, 0.3045], ["Ti", 0.9107, 0.1733, 0.3153], ["Ti", 0.6688, 0.1569, 0.5255], ["O", 0.648, 0.6294, 0.8323], ["O", 0.7492, 0.2937, 0.4562], ["O", 0.0217, 0.9972, 0.7958], ["Ti", 0.1226, 0.2936, 0.4517], ["O", 0.3326, 0.0003, 0.8728], ["Ti", 0.1023, 0.2601, 0.6739], ["Ti", 0.1897, 0.0078, 0.4904], ["O", 0.6906, 0.8976, 0.7492], ["O", 0.9403, 0.8769, 0.6467], ["O", 0.9964, 0.562, 0.7189], ["Ti", 0.0141, 0.6522, 0.5293], ["Ti", 0.602, 0.5657, 0.7583], ["O", 0.342, 0.8077, 0.408], ["Ti", 0.5992, 0.8275, 0.6829], ["O", 0.0047, 0.3455, 0.6355], ["O", 0.5522, 0.9654, 0.6889], ["O", 0.5447, 0.6424, 0.7015], ["O", 0.1638, 0.2718, 0.3768], ["O", 0.8067, 0.4321, 0.6584], ["O", 0.1879, 0.037, 0.68], ["Ti", 0.442, 0.5736, 0.483], ["Ti", 0.6224, 0.0389, 0.3098], ["O", 0.0446, 0.3417, 0.7467], ["O", 0.7783, 0.2159, 0.7196], ["O", 0.5105, 0.1584, 0.4825], ["O", 0.4345, 0.7318, 0.5068], ["O", 0.2631, 0.4916, 0.6803], ["O", 0.7596, 0.6041, 0.7245], ["O", 0.4859, 0.3834, 0.754], ["Ti", 0.0712, 0.4815, 0.3025], ["O", 0.3901, 0.4476, 0.3129], ["Sc", 0.3758, 0.1128, 0.3357], ["O", 0.2159, 0.2728, 0.7419], ["O", 0.9588, 0.1166, 0.4415], ["O", 0.1286, 0.3218, 0.5377], ["Ti", 0.8954, 0.6319, 0.6745], ["O", 0.9415, 0.7731, 0.3381], ["Ti", 0.8291, 0.5878, 0.3335], ["O", 0.059, 0.9169, 0.4292], ["Ti", 0.7845, 0.0047, 0.4425], ["O", 0.2694, 0.1697, 0.2897], ["O", 0.0197, 0.7828, 0.7261], ["O", 0.5355, 0.9677, 0.5682], ["O", 0.6359, 0.4027, 0.5285], ["Ti", 0.7088, 0.5944, 0.5264], ["O", 0.7564, 0.0766, 0.3678], ["O", 0.2646, 0.0902, 0.5669], ["Ti", 0.9419, 0.9165, 0.3734], ["O", 0.2315, 0.9045, 0.3211], ["O", 0.5145, 0.3836, 0.6465], ["O", 0.8357, 0.2135, 0.5459], ["Ti", 0.4835, 0.0368, 0.6395], ["O", 0.776, 0.1241, 0.2632], ["Ti", 0.1454, 0.9245, 0.6115], ["O", 0.7801, 0.939, 0.522], ["Ti", 0.3272, 0.3125, 0.8203], ["O", 0.9385, 0.3418, 0.3545], ["O", 0.6077, 0.6781, 0.5396], ["O", 0.3697, 0.4927, 0.8043], ["O", 0.1471, 0.584, 0.5558], ["Sc", 0.1413, 0.7948, 0.3958], ["Ti", 0.5995, 0.8403, 0.5535], ["Ti", 0.4563, 0.9939, 0.4379], ["O", 0.4865, 0.6473, 0.3974], ["O", 0.0434, 0.1356, 0.6036], ["O", 0.8746, 0.684, 0.5009], ["Ti", 0.9176, 0.3736, 0.698], ["O", 0.668, 0.5894, 0.3305], ["O", 0.5304, 0.0763, 0.373], ["O", 0.2751, 0.8767, 0.763], ["O", 0.2125, 0.6179, 0.782], ["Ti", 0.3876, 0.0322, 0.7982], ["O", 0.9988, 0.5782, 0.3466], ["O", 0.5646, 0.0655, 0.8027], ["O", 0.213, 0.1874, 0.4809], ["O", 0.5141, 0.112, 0.2731], ["O", 0.5688, 0.5109, 0.4538], ["Ti", 0.0077, 0.393, 0.5511], ["Ti", 0.6086, 0.337, 0.4485], ["Sc", 0.3127, 0.761, 0.567], ["O", 0.7714, 0.478, 0.4007], ["O", 0.3863, 0.44, 0.5496], ["O", 0.0198, 0.5163, 0.2354], ["O", 0.3005, 0.0112, 0.4237], ["Ti", 0.6558, 0.3888, 0.6116], ["O", 0.0422, 0.6234, 0.4493], ["O", 0.3287, 0.1553, 0.7827], ["O", 0.2002, 0.8461, 0.5167], ["O", 0.0446, 0.7008, 0.8414], ["Ti", 0.1211, 0.7116, 0.772], ["O", 0.4518, 0.1388, 0.6925], ["O", 0.799, 0.5042, 0.2616], ["H", 0.9301, 0.512, 0.2368], ["H", 0.1889, 0.8804, 0.2834], ["H", 0.728, 0.4966, 0.236], ["H", 0.515, 0.1314, 0.2319], ["H", 0.5381, 0.3982, 0.8823], ["H", 0.5832, 0.64, 0.8553], ["H", 0.3691, 0.0772, 0.899], ["H", 0.012, 0.7609, 0.8526]]}, "definitions": "The barrier for holes is the channel's valence edge less the insulator's, and that for electrons is the insulator's conduction edge less the channel's. By our own rule, the glass's valence edge passes over one filled level for every 20 anions, which in oxides usually puts it 0.2 to 0.7 eV under the highest, and with nitrogen can put it further. Its conduction edge passes over up to as many empty levels that are spread over fewer than ten atoms.", "run_times": ["r²SCAN and HSE06 on the channel in our DFT code, 2 runs (3 to 12 atoms): 24 to 45 s each on 16 vCPUs (AMD EPYC, Intel Xeon).", "melt, quench and vibrations of the glass with PET-MAD, 6 runs (106 atoms): 1,578 to 1,669 s each on 4 vCPUs (AMD EPYC).", "r²SCAN relaxation of the glass in our DFT code, 6 runs (106 atoms): 140 to 824 s each on 16 vCPUs (AMD EPYC, Intel Xeon).", "levels of the glass in our DFT code, once with HSE06 and twice with dielectric-dependent PBE0, 6 runs (106 atoms): 296 to 1,146 s each on 16 vCPUs (AMD EPYC, Intel Xeon).", "melt and quench of the film with PET-MAD, 16 runs (136 atoms): 1,655 to 2,268 s each on 4 vCPUs (AMD EPYC).", "relaxation of the sheet on the film with PET-MAD and D3, 16 runs (172 atoms): 374 to 688 s each on 4 vCPUs (AMD EPYC, Intel Xeon).", "r²SCAN+rVV10 relaxation of the stack in our DFT code, 16 runs (172 atoms): 77 to 213 s each on 16 vCPUs (AMD EPYC, Intel Xeon)."]}